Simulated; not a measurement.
{"formula": "FeGa", "space_group": "R-3m", "property": "phonon spectrum", "method": {"name": "harmonic phonons by finite displacements in r²SCAN", "program": "The DFT code for the forces and phonopy 4.13 for the interpolation, with our own scripts for the force constants and sums", "known_error": "In our tests on crystals that r²SCAN makes magnetic metals, the highest optical frequency at Γ, without any longitudinal shift, was typically 4% from the measured one and at worst 19% (12 crystals), but it gave a stable ferromagnet (hcp Co) a large imaginary mode in two programs."}, "notes": ["The force constants are from frozen waves at 4 distinct wavevectors, on a superlattice that is at least 15 Å across.", "The electrons are smeared by 0.15 eV, which weakens any anomaly that comes from the Fermi surface.", "The sums over the modes are given whether or not the crystal survives to each temperature, and leave out anharmonicity, thermal expansion, the electrons' part and the spins' part.", "The k-points can move a metal's low modes far: in our tests a denser mesh raised one by half in one metal, and made a large imaginary one real in another.", "An instability that the Fermi surface causes between the calculated wavevectors could be missed, as could a weak one to a uniform strain.", "The Debye temperature is that of a Debye spectrum with the same mean frequency, and can lie far from the usual one, which rests on the sound waves.", "The dispersion's lines are in the reciprocal axes of the conventional cell, and run from Γ up to the wave that doubles the primitive cell. A point with * is interpolated, which is least sure for the lowest branches, and can make a real mode imaginary.", "Wavevectors q are in the reciprocal axes of the conventional cell. After ≡ comes the shortest equivalent one.", "The remaining notes are on the crystal's structure and ground state.", "r²SCAN puts the magnetic metals Cr, Fe and Co too low in energy beside many of their compounds, so one that has been made can seem unstable, most of all where that element is among its competing phases.", "r²SCAN can give a metal moments that are too large, or that the real one lacks, and can choose the wrong order."], "values": {"has_imaginary_modes": false, "highest_frequency_cm-1": 304, "optical_frequencies_at_gamma_cm-1": [41, 90, 95, 97, 97, 98, 98, 105, 105, 107, 117, 117, 124, 124, 124, 125, 128, 128, 131, 131, 133, 133, 134, 134, 140, 143, 143, 144, 152, 152, 154, 164, 167, 168, 175, 178, 178, 179, 179, 186, 189, 189, 190, 190, 199, 201, 210, 210, 213, 222, 222, 224, 232, 232, 232, 235, 235, 236, 237, 237, 240, 240, 244, 247, 247, 250, 257, 265, 265, 271, 271, 276, 282, 282, 300], "frequencies_at_zone_boundary_cm-1": {"q = (1/2, 0, 1/2)": [53, 63, 64, 65, 79, 85, 90, 91, 93, 102, 103, 107, 110, 111, 113, 113, 117, 120, 123, 124, 126, 130, 131, 133, 136, 136, 138, 141, 145, 147, 148, 151, 155, 156, 164, 164, 166, 169, 175, 178, 181, 181, 188, 192, 194, 194, 194, 197, 198, 198, 199, 210, 212, 216, 217, 222, 222, 223, 225, 227, 227, 234, 237, 241, 244, 247, 253, 254, 256, 260, 264, 273, 275, 277, 279, 281, 285, 301], "q = (0, 1/2, 1) ≡ (1/2, 1/2, 0)": [53, 54, 58, 72, 82, 85, 90, 92, 97, 100, 106, 108, 109, 110, 111, 111, 117, 117, 122, 125, 126, 129, 132, 135, 136, 138, 141, 144, 146, 149, 149, 152, 158, 159, 163, 169, 174, 176, 177, 178, 178, 180, 184, 185, 185, 188, 193, 195, 198, 200, 200, 204, 209, 213, 217, 222, 223, 225, 226, 228, 237, 237, 238, 240, 241, 247, 253, 257, 259, 264, 266, 268, 271, 276, 279, 281, 284, 300], "q = (0, 0, 3/2) ≡ (0, 1, 1/2)": [64, 64, 67, 77, 77, 80, 88, 88, 90, 92, 92, 101, 102, 102, 104, 104, 107, 126, 129, 129, 129, 130, 133, 135, 135, 136, 136, 140, 140, 152, 154, 154, 156, 156, 168, 171, 180, 180, 180, 180, 182, 182, 185, 188, 188, 189, 189, 194, 194, 200, 202, 208, 208, 210, 213, 213, 220, 227, 227, 229, 229, 233, 235, 240, 246, 246, 254, 254, 256, 257, 257, 270, 278, 278, 280, 288, 288, 304]}, "dispersion_cm-1": {"(ζ, 0, 0)": {"ζ = 0": [0, 0, 0, 41, 90, 95, 97, 97, 98, 98, 105, 105, 107, 117, 117, 124, 124, 124, 125, 128, 128, 131, 131, 133, 133, 134, 134, 140, 143, 143, 144, 152, 152, 154, 164, 167, 168, 175, 178, 178, 179, 179, 186, 189, 189, 190, 190, 199, 201, 210, 210, 213, 222, 222, 224, 231, 232, 232, 235, 235, 236, 237, 237, 240, 240, 244, 247, 247, 250, 257, 265, 265, 271, 271, 276, 282, 282, 300], "ζ = 3/4*": [52, 56, 57, 76, 77, 82, 89, 94, 98, 100, 101, 106, 107, 112, 114, 114, 115, 117, 125, 125, 128, 129, 132, 135, 136, 137, 141, 144, 145, 147, 149, 154, 159, 163, 166, 169, 170, 173, 175, 178, 179, 182, 184, 185, 186, 187, 190, 192, 193, 198, 206, 209, 210, 215, 217, 220, 222, 223, 225, 226, 236, 236, 239, 243, 244, 247, 253, 257, 258, 262, 265, 268, 273, 277, 278, 282, 283, 300], "ζ = 3/2": [53, 54, 58, 72, 82, 85, 90, 92, 97, 100, 106, 108, 109, 110, 111, 111, 117, 117, 122, 125, 126, 129, 132, 135, 136, 138, 141, 144, 146, 149, 149, 152, 158, 159, 163, 169, 174, 176, 177, 178, 178, 180, 184, 185, 185, 188, 193, 195, 198, 200, 200, 204, 209, 213, 217, 222, 223, 225, 226, 228, 237, 237, 238, 240, 241, 247, 253, 257, 259, 264, 266, 268, 271, 276, 279, 281, 284, 300]}, "(ζ, ζ, 0)": {"ζ = 0": [0, 0, 0, 41, 90, 95, 97, 97, 98, 98, 105, 105, 107, 117, 117, 124, 124, 124, 125, 128, 128, 131, 131, 133, 133, 134, 134, 140, 143, 143, 144, 152, 152, 154, 164, 167, 168, 175, 178, 178, 179, 179, 186, 189, 189, 190, 190, 199, 201, 210, 210, 213, 222, 222, 224, 231, 232, 232, 235, 235, 236, 237, 237, 240, 240, 244, 247, 247, 250, 257, 265, 265, 271, 271, 276, 282, 282, 300], "ζ = 1/3*": [39, 48, 50, 79, 81, 85, 88, 96, 98, 100, 101, 105, 109, 111, 112, 114, 116, 119, 125, 125, 129, 130, 130, 134, 136, 139, 139, 141, 143, 149, 149, 154, 157, 161, 165, 166, 173, 174, 174, 178, 180, 182, 184, 185, 187, 191, 192, 193, 197, 205, 207, 207, 210, 216, 218, 224, 225, 225, 226, 228, 237, 237, 239, 240, 242, 246, 251, 253, 256, 263, 264, 267, 273, 276, 279, 281, 283, 300], "ζ = 1/2": [53, 54, 58, 72, 82, 85, 90, 92, 97, 100, 106, 108, 109, 110, 111, 111, 117, 117, 122, 125, 126, 129, 132, 135, 136, 138, 141, 144, 146, 149, 149, 152, 158, 159, 163, 169, 174, 176, 177, 178, 178, 180, 184, 185, 185, 188, 193, 195, 198, 200, 200, 204, 209, 213, 217, 222, 223, 225, 226, 228, 237, 237, 238, 240, 241, 247, 253, 257, 259, 264, 266, 268, 271, 276, 279, 281, 284, 300]}, "(0, 0, ζ)": {"ζ = 0": [0, 0, 0, 41, 90, 95, 97, 97, 98, 98, 105, 105, 107, 117, 117, 124, 124, 124, 125, 128, 128, 131, 131, 133, 133, 134, 134, 140, 143, 143, 144, 152, 152, 154, 164, 167, 168, 175, 178, 178, 179, 179, 186, 189, 189, 190, 190, 199, 201, 210, 210, 213, 222, 222, 224, 231, 232, 232, 235, 235, 236, 237, 237, 240, 240, 244, 247, 247, 250, 257, 265, 265, 271, 271, 276, 282, 282, 300], "ζ = 3/4*": [52, 67, 67, 75, 82, 82, 85, 85, 99, 99, 99, 100, 111, 113, 113, 121, 121, 121, 121, 127, 132, 132, 132, 135, 135, 139, 140, 140, 146, 149, 150, 150, 159, 159, 161, 166, 166, 166, 173, 178, 178, 179, 186, 186, 186, 193, 193, 193, 199, 199, 204, 208, 208, 211, 211, 219, 219, 221, 225, 225, 234, 234, 235, 248, 248, 248, 259, 259, 260, 261, 261, 272, 275, 278, 278, 281, 281, 300], "ζ = 3/2": [64, 64, 67, 77, 77, 80, 88, 88, 90, 92, 92, 101, 102, 102, 104, 104, 107, 126, 129, 129, 129, 130, 133, 135, 135, 136, 136, 140, 140, 152, 154, 154, 156, 156, 168, 171, 180, 180, 180, 180, 182, 182, 185, 188, 188, 189, 189, 194, 194, 200, 202, 208, 208, 210, 213, 213, 220, 227, 227, 229, 229, 233, 235, 240, 246, 246, 254, 254, 256, 257, 257, 270, 278, 278, 280, 288, 288, 304]}}, "density_of_states": {"bin_width_cm-1": 20, "percent_of_modes": [0, 0, 3, 3, 7, 10, 12, 9, 9, 11, 8, 10, 8, 7, 3, 1]}, "mean_frequency_cm-1": 175, "mean_frequency_by_element_cm-1": {"Fe": 198, "Ga": 153}, "debye_temperature_of_the_mean_frequency_K": 337, "widest_gap_cm-1": 11, "branch_groups": [{"branches": 77, "range_cm-1": [0, 288], "kinetic_energy_percent": {"Fe": 50, "Ga": 50}}, {"branches": 1, "range_cm-1": [299, 304], "kinetic_energy_percent": {"Ga": 51, "Fe": 49}}], "zero_point_energy_meV_per_atom": 32.6, "vibrational_free_energy_meV_per_atom": {"50 K": 32, "100 K": 29, "200 K": 12, "298 K": -16, "600 K": -145, "1000 K": -375}, "vibrational_entropy_J_per_K_mol_atoms": {"50 K": 2.6, "100 K": 9.8, "200 K": 22.9, "298 K": 31.9, "600 K": 48.7, "1000 K": 61.3}, "isochoric_heat_capacity_J_per_K_mol_atoms": {"50 K": 6.1, "100 K": 15.1, "200 K": 21.6, "298 K": 23.3, "600 K": 24.5, "1000 K": 24.8}, "isochoric_specific_heat_at_298_K_J_per_g_K": 0.372, "mean_on_site_force_constant_N_per_m": {"Fe": 140, "Ga": 112}, "rms_displacement_along_one_axis_at_298_K_Å": {"Fe": 0.077, "Ga": 0.091}, "rms_displacement_along_one_axis_at_0_K_Å": {"Fe": 0.042, "Ga": 0.044}, "rms_displacement_by_axis_at_298_K_Å": {"Fe": {"c": 0.077, "perpendicular to c": 0.077}, "Ga": {"c": 0.09, "perpendicular to c": 0.091}}}, "structure": {"cell": {"a": 12.464, "c": 7.7}, "sites": [["Fe", "3a", 0, 0, 0], ["Fe", "18h", 0.0731, 0.9269, 0.251], ["Fe", "18h", 0.1153, 0.8847, 0.5819], ["Ga", "3b", 0, 0, 0.5], ["Ga", "18f", 0.3873, 0, 0], ["Ga", "18h", 0.1163, 0.8837, 0.9256]], "relaxed_in": "r²SCAN", "starting_structure": "a measured one from the Crystallography Open Database"}, "ground_state": {"method": "r²SCAN", "program": "dft", "energy_above_hull_meV_per_atom": 12, "magnetic_order": "ferromagnetic"}, "notes_on_the_results": {"notes": ["The zone's boundary is listed only where a wave doubles the cell. The softest mode there has 92% of its kinetic energy on Ga, and moves the atoms mostly perpendicular to c. Ga moves furthest.", "The forces are those of its calculated ferromagnetic order at 0 K."]}, "run_times": {"this_property": ["r²SCAN single point, 76 runs (spin-polarised): from 38 s (26 atoms, 160 k-points) to 9.4 min (52 atoms, 80 k-points) on 16 vCPUs (AMD EPYC), summing to 6.5 h.", "phonopy, phonon spectrum and thermal properties from given force constants (26 atoms): 3 s on 4 vCPUs (AMD EPYC).", "phonopy, phonon density of states from given force constants (26 atoms): 2 s on 4 vCPUs (AMD EPYC).", "phonopy, phonon dispersion from given force constants (26 atoms): 1 s on 4 vCPUs (AMD EPYC).", "Together these used 103 vCPU-hours."]}}